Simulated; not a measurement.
{"material": "amorphous Al₇₆Hf₂₄ oxide", "nominal_atomic_percent": {"Al": 29.01, "Hf": 9.16, "O": 61.83}, "how_its_cells_were_made": "The learned potential PET-MAD-S 1.6 cooled 6 melts of about 99 atoms (starting temperature 3800 to 4300 K) at 84 to 94 K/ps, with its pressure corrected to DFT's, to 45% of their starting temperature, and then to 300 K in a few ps. VASP, in r²SCAN+rVV10 without spin, then relaxed each glass's atoms and volume at 0 K. Springs kept the hot anions from pairing. So fast a quench leaves more disorder than a real glass has, and the composition may really crystallise or unmix.", "cells": 6, "density": {"method": "The volume that VASP's r²SCAN+rVV10 gave after the learned potential's quench.", "known_error": "It was 4% from the measured density (root mean square) in 45 oxide glasses and dense films.", "g_per_cm3": 5.03}, "thermal_conductivity": {"method": "Calculated by the harmonic theory of Allen and Feldman, in r²SCAN+rVV10 without spin, by our plane-wave PAW DFT code. That relaxed each cell's atoms again at its volume, to 0.003 eV/Å, and found its force constants by perturbation theory, at 500 eV and Γ. They were interpolated to 4×4×4 wavevectors, with the long-ranged forces of the Born charges. A mode's diffusivity sums its couplings to the others by the heat flux, and we gave that sum's delta function a Gaussian's standard deviation of 1.4 to 1.5 meV, which is four spacings of the lower half of the modes. The modes have Bose–Einstein statistics, and the structure is frozen at every temperature. Anharmonicity, the long free paths of sound waves, any electrons' heat and a film's interfaces are left out.", "known_error": "It usually reads low, and it failed its check on films. For about 55 bulk oxide glasses at room temperature, it gave a median 0.8 of the measured value, and 0.65 to 1.1 for eight in ten. About a quarter of those were measured as diffusivities, which we multiplied by our own heat capacities. For 19 oxide and nitride films the median was 0.8 too, but that range was 0.5 to 1.6, and it predicted the changes between one laboratory's films no better than assuming none. In–Zn and In–Ga–Zn oxides read 0.45 to 0.75, and no oxide of Hf or Zr could be checked. Other temperatures are nearly unchecked, and the cold values can be much lower still, as Si₃N₄'s was at 100 K.", "numerical_tests": "In tests on three to fourteen oxide cells each, other k-points, a higher cutoff or HSE06 moved the value at 300 K by under 2%. Twice the atoms moved Al₂O₃'s by 2%, and SiO₂'s by −1 ± 8%. VASP's force constants, with our own sum, agreed within 3% in two cells.", "cautions": ["Some of these results are doubtful; see the notes after them."], "at_300_k_w_per_m_k": 1.08, "its_standard_error_over_the_cells": 0.02, "by_cell_at_300_k_w_per_m_k": {"1": 1.07, "2": 1.15, "3": 1.08, "4": 1.08, "5": 1.13, "6": 1.0}, "thermal_diffusivity_at_300_k_mm2_per_s": 0.437, "by_temperature_w_per_m_k": {"100 K": 0.407, "150 K": 0.644, "200 K": 0.834, "250 K": 0.977, "300 K": 1.08, "400 K": 1.22, "500 K": 1.3, "600 K": 1.35}, "notes_on_the_results": {"cautions": ["In cell 2, some interpolated modes away from Γ are imaginary, and are left out."]}}, "minimum_thermal_conductivity": {"method": "Cahill and Pohl's formula, for comparison, with the speeds of sound from Voigt's averages of VASP's r²SCAN+rVV10 elastic constants. For those a learned potential proposed how the ions follow a strain.", "known_error": "For about 75 oxides and nitrides, the value at 300 K was a median 1.0 times the measured one, and 0.7 to 1.6 for eight in ten. Such cells' Young's moduli average about a fifth under the measured ones, so the speeds are probably a tenth low.", "longitudinal_and_transverse_speeds_km_per_s": [6.44, 3.48], "at_300_k_w_per_m_k": 1.2, "at_high_temperature_w_per_m_k": 1.5}, "thermodynamics": {"method": "Our harmonic sums over the same r²SCAN+rVV10 modes of our DFT code, at constant volume.", "known_error": "They weren't checked against measurements. They leave out anharmonicity, expansion, the glass transition and the configurational entropy.", "heat_capacity_j_per_g_k": {"100 K": 0.158, "150 K": 0.264, "200 K": 0.358, "250 K": 0.434, "300 K": 0.493, "400 K": 0.573, "500 K": 0.621, "600 K": 0.651}, "vibrational_entropy_at_300_k_j_per_k_and_mole_of_atoms": 14.9, "zero_point_energy_mev_per_atom": 84.9}, "vibrations": {"method": "Our sums over the same harmonic r²SCAN+rVV10 modes and Allen–Feldman diffusivities of our DFT code, with the cells pooled. A participation ratio is 1 where all atoms share a mode's energy equally.", "known_error": "They weren't checked against measurements. In four cells of various glasses, VASP's wavenumbers agreed within about 5 cm⁻¹ (root mean square). So small a cell describes the lowest band poorly, and overstates a localised mode's participation ratio.", "columns": ["per cent of the modes", "their mean diffusivity in mm²/s", "per cent of the conductivity at 300 K", "their mean participation ratio at Γ", "per cent of the infrared intensity at Γ, by the Born charges of every cell"], "by_wavenumber_per_cm": {"0 to 100": [4.6, 0.694, 10.8, 0.13, 0.5], "100 to 200": [11.9, 0.463, 17.9, 0.31, 2.9], "200 to 300": [14.4, 0.489, 21.2, 0.46, 6.8], "300 to 400": [14.1, 0.466, 17.9, 0.46, 11.1], "400 to 500": [13.1, 0.421, 13.0, 0.43, 14.7], "500 to 600": [12.2, 0.366, 8.8, 0.39, 19.5], "600 to 700": [10.5, 0.3, 5.1, 0.35, 19.1], "700 to 800": [9.2, 0.265, 3.1, 0.28, 14.3], "800 to 900": [6.8, 0.25, 1.7, 0.21, 7.8], "900 to 1000": [2.9, 0.182, 0.4, 0.08, 3.0], "1000 to 1100": [0.1, 0.044, 0.0, 0.02, 0.3]}}, "dielectric_response": {"method": "Perturbation theory in r²SCAN+rVV10 by our DFT code, on a shifted 2×2×2 mesh, with the ions' part from the harmonic modes at Γ. One soft mode can dominate that part in a cell, so these are medians over every cell.", "known_error": "These weren't themselves checked against measurements. In 356 oxide cells both constants were a median 2% above those of a method in VASP, whose static constant erred by about 25% against measured oxides. That one was 1.6 to 1.8 times too high for five of nine films with much La or Zr, and only 0.4 to 0.6 of the four highest measured constants, those of Nb₂O₅, SrTa₂O₆, LaLuO₃ and a bismuth borate.", "electronic_dielectric_constant": 3.22, "static_dielectric_constant": 10.8, "mean_born_charges_e": {"Al": 2.85, "Hf": 4.61, "O": -2.02}}, "run_times": ["r²SCAN+rVV10 relaxation, perturbation theory with a field and Allen–Feldman sums in our DFT code, 6 runs (97 to 102 atoms): 398 to 698 s each on 16 vCPUs (AMD EPYC, Intel Xeon)."]}